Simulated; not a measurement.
{"formula": "Hf4AuZnN2", "space_group": "P-6m2", "property": "relaxed structure and formation energy", "method": {"name": "r²SCAN", "program": "dft", "known_error": "On compounds other than oxides and halides in our tests, it missed measured formation enthalpies by 0.06 eV per atom and volumes by 1.6% on average. Its competing phases and elements may have used any of our builds. Put on one zero, their energies agreed within 0.13 meV per atom in nine of ten, but about one magnetic run in fifty ended in another state."}, "notes": ["A learned potential took the relaxation's first steps, and DFT finished it. No distortion of lower symmetry was looked for, except any that an order of spins or orbitals brings, so the crystal may be unstable against one.", "The values with spin–orbit coupling rest on a further run, with no atom moved. All the others leave it out.", "The hull is built from a list of measured and predicted phases of these elements, in the same method. Most of those were relaxed by a learned potential and then loosely by DFT, which in a few left the potential's cell as it was.", "In our tests the cohesive energies of 22 transition metals missed by 0.4 eV per atom on average, and a compound carries its elements' errors in proportion.", "The states at the Fermi level are averaged over about 0.1 eV.", "A label such as Hf1 counts that element's sites, in the structure's order.", "The formation energy is relative to hcp Hf, fcc Au, hcp Zn and N₂ molecules.", "Our list of phases has no other structure of this formula, so none was compared."], "structure": {"cell": {"a": 3.234, "c": 13.858}, "sites": [["Hf", "2g", 0, 0, 0.3407], ["Hf", "2h", "1/3", "2/3", 0.1616], ["Au", "1a", 0, 0, 0], ["Zn", "1d", "1/3", "2/3", 0.5], ["N", "2i", "2/3", "1/3", 0.2511]], "relaxed_in": "r²SCAN", "before_relaxation": {"source": "a calculated one from the Open Quantum Materials Database", "space_group": "P-6m2", "cell": {"a": 3.236, "c": 13.929}, "sites": [["Hf", "2g", 0, 0, 0.3405], ["Hf", "2h", "1/3", "2/3", 0.1626], ["Au", "1a", 0, 0, 0], ["Zn", "1d", "1/3", "2/3", 0.5], ["N", "2i", "2/3", "1/3", 0.2516]]}}, "values": {"formation_energy_eV_per_atom": -1.107, "energy_above_hull_meV_per_atom": 103, "cohesive_energy_eV_per_atom": 6.1, "band_gap_eV": 0.0, "states_at_fermi_level_per_eV_per_atom": 0.44, "unenhanced_sommerfeld_coefficient_mJ_per_K2_per_mol_of_atoms": 1.04, "density_g_per_cm3": 13.29, "volume_Å3_per_atom": 15.69, "magnetic_order": "none", "formation_energy_with_spin_orbit_eV_per_atom": -1.115, "band_gap_with_spin_orbit_eV": 0.0, "states_at_fermi_level_with_spin_orbit_per_eV_per_atom": 0.41, "dimensions_of_bonding": 3, "is_polar": false, "nearest_neighbours_Å": {"Hf–N": 2.24, "Hf–Zn": 2.89, "Hf–Au": 2.92}, "neighbours": {"Hf1": "3 N at 2.24 Å, 3 Zn at 2.89 Å and 9 Hf (3 at 3.11 and 6 at 3.23 Å)", "Hf2": "3 N at 2.24 Å, 3 Au at 2.92 Å and 9 Hf (3 at 3.11 and 6 at 3.23 Å)", "Au": "6 Hf at 2.92 Å and 6 Au at 3.23 Å [anticuboctahedron]", "Zn": "6 Hf at 2.89 Å and 6 Zn at 3.23 Å [anticuboctahedron]", "N": "6 Hf at 2.24 Å [NHf₆ octahedron]"}, "lowest_mixture_of_other_formulas": [{"formula": "Hf2AuN", "space_group": "Cmcm", "share_of_atoms": 0.333, "formation_energy_eV_per_atom": -1.276, "structure_is_from": "Alexandria"}, {"formula": "Hf3Zn3N", "space_group": "Fd-3m", "share_of_atoms": 0.292, "formation_energy_eV_per_atom": -0.796, "structure_is_from": "the Materials Project"}, {"formula": "Hf3AuN", "space_group": "Cmcm", "share_of_atoms": 0.208, "formation_energy_eV_per_atom": -1.121, "structure_is_from": "OQMD"}, {"formula": "HfN", "space_group": "P6_3/mmc", "share_of_atoms": 0.167, "formation_energy_eV_per_atom": -1.918, "structure_is_from": "OQMD"}], "energy_above_that_mixture_meV_per_atom": 103}, "notes_on_the_results": {"notes": ["Through its 3 N, each Hf shares edges with 3 Hf, and corners with 9 Hf (Hf–N–Hf 92 to 180°). That count leaves out Au and Zn.", "The HfN in the mixture lies 39 meV per atom below a measured form, which is in space group Fm-3m (COD 1539063).", "No lower state came from starting with parallel or opposed spins."]}, "run_times": {"relaxation_and_ground_state": ["The learned potential PET-MAD, first guess at the structure, which DFT may not use (8 atoms): 16 s on 4 vCPUs (AMD EPYC).", "r²SCAN single point, 11 runs: from 6 s (8 atoms, 432 k-points, light settings) to 47 s (16 atoms, 242 k-points, spin-polarised, light settings) on 4 vCPUs, summing to 4.7 min.", "r²SCAN single point, 2 runs (16 atoms, spin-polarised, light settings): 16 s (216 k-points) and 20 s (288 k-points) on 16 vCPUs (AMD EPYC).", "r²SCAN relaxation (8 atoms, 432 k-points, 5 steps): 40 s on 4 vCPUs (Intel Xeon).", "r²SCAN relaxation (8 atoms, 900 k-points, 3 steps): 8 s on 16 vCPUs (AMD EPYC).", "r²SCAN single point with band energies (8 atoms, 432 k-points, bands at 150 k-points): 18 s on 4 vCPUs (AMD EPYC).", "r²SCAN single point with density of states (8 atoms, 243 k-points, 1,944-point k-mesh for the density of states): 31 s on 4 vCPUs (Intel Xeon).", "r²SCAN+SOC single point with density of states (8 atoms, 243 k-points, 1,944-point k-mesh for the density of states): 35 s on 16 vCPUs (Intel Xeon).", "Together these used 47 vCPU-minutes."]}}